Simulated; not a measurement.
{"material": "amorphous B₅₈Si₂₃N₁₉ at 2.611 g/cm³", "nominal_atomic_percent": {"B": 58.0, "N": 19.0, "Si": 23.0}, "how_its_cells_were_made": "Learned potentials (NEPs) cooled 6 melts of about 100 atoms (starting temperature 3000 to 3800 K) at 6.5 to 27 K/ps, at the stated density. Of several coolings of each, the amorphous one of lowest energy was annealed by the learned potential PET-MAD. The amorphous ones were 6 from NEP89. VASP, in r²SCAN+rVV10 without spin, then relaxed each glass's atoms at 0 K. Springs hindered gas molecules from forming while it was hot. The density is an input. So fast a quench leaves far more dangling bonds than a real film has, and the composition may really crystallise or unmix.", "cell": "Number 4 of 6. One cell's values scatter about the glass's.", "atoms_in_the_cell": {"B": 59, "N": 19, "Si": 23}, "structure": {"method": "A learned potential's quench, last relaxed in r²SCAN+rVV10 by our DFT code.", "cubic_cell_side_angstrom": 9.952, "positions_angstrom": {"B": [[0.09, 0.62, 2.2], [7.57, 9.94, 8.41], [5.16, 1.8, 2.09], [8.24, 1.98, 7.06], [3.05, 9.56, 7.05], [9.11, 0.6, 7.94], [4.62, 0.26, 6.3], [0.76, 8.32, 9.69], [1.68, 0.41, 6.07], [3.14, 3.72, 4.77], [8.41, 5.92, 2.51], [8.53, 4.61, 6.85], [3.35, 5.65, 0.88], [6.77, 5.77, 2.89], [3.21, 3.99, 8.83], [8.09, 0.29, 6.58], [9.47, 3.16, 6.91], [7.15, 9.83, 3.29], [8.02, 6.79, 4.06], [4.16, 5.18, 7.35], [7.84, 8.61, 4.38], [4.26, 0.55, 4.43], [9.44, 8.14, 4.2], [7.78, 5.88, 5.47], [0.33, 8.85, 2.84], [5.43, 0.36, 3.11], [2.06, 2.72, 9.03], [8.1, 2.69, 4.16], [0.63, 7.73, 1.44], [8.95, 8.82, 5.82], [5.1, 1.72, 5.37], [7.34, 6.25, 1.2], [1.48, 0.96, 1.11], [1.66, 0.11, 2.77], [3.58, 2.15, 3.98], [2.53, 5.18, 7.68], [8.19, 0.05, 1.87], [9.31, 8.73, 1.13], [2.8, 9.72, 1.41], [3.96, 0.87, 7.94], [4.55, 0.1, 1.46], [0.02, 9.94, 6.53], [4.86, 2.18, 7.07], [6.89, 4.5, 6.03], [7.67, 8.24, 0.79], [9.91, 6.14, 9.71], [3.09, 9.4, 5.26], [2.46, 0.69, 4.23], [9.74, 4.96, 3.04], [9.0, 6.82, 1.08], [2.23, 7.95, 0.72], [2.19, 1.18, 7.81], [7.11, 8.44, 9.1], [1.5, 4.34, 8.61], [3.44, 2.46, 7.98], [2.03, 8.34, 2.4], [8.18, 3.19, 5.72], [9.29, 2.26, 8.48], [0.89, 2.89, 7.74]], "N": [[8.84, 2.63, 9.9], [7.19, 4.53, 7.59], [0.14, 3.73, 2.35], [3.99, 4.31, 0.21], [0.52, 4.85, 9.65], [4.97, 6.12, 8.05], [3.26, 6.93, 0.23], [0.35, 7.2, 8.64], [1.78, 2.52, 0.62], [0.67, 5.37, 4.09], [7.52, 7.27, 8.26], [3.99, 2.54, 2.56], [5.46, 8.61, 8.82], [6.34, 2.77, 1.52], [2.72, 5.09, 2.05], [6.7, 1.09, 9.18], [6.64, 5.43, 0.2], [2.95, 8.18, 7.67], [9.0, 5.99, 6.44]], "Si": [[6.14, 9.07, 7.04], [5.81, 3.9, 0.17], [0.91, 0.23, 9.15], [6.62, 5.88, 8.48], [9.85, 2.31, 3.41], [4.12, 7.46, 8.74], [6.53, 2.74, 8.1], [3.05, 3.48, 1.53], [6.97, 3.76, 3.05], [1.75, 6.97, 7.29], [5.07, 0.29, 9.51], [6.99, 1.25, 4.88], [5.98, 8.68, 2.0], [5.2, 7.0, 3.35], [1.65, 2.47, 5.13], [4.79, 3.88, 5.88], [0.3, 6.62, 5.23], [7.63, 1.6, 0.67], [2.41, 5.3, 3.81], [0.18, 3.47, 0.7], [3.02, 7.62, 4.02], [8.98, 7.47, 7.43], [6.39, 7.46, 5.29]]}}, "density": {"method": "It's an input.", "g_per_cm3": 2.61}, "pressure": {"method": "The static pressure at that density, in r²SCAN+rVV10 by our DFT code.", "known_error": "It was within 1.5 GPa of VASP's in 19 films. It depends on the quench, and isn't a prediction of a deposited film's stress.", "gpa": -4.0}, "thermal_conductivity": {"method": "Calculated by the harmonic theory of Allen and Feldman, in r²SCAN+rVV10 without spin, by our plane-wave PAW DFT code. That relaxed the cell's atoms again at its volume, to 0.003 eV/Å, and found its force constants by perturbation theory, at 500 eV and the k-point (¼, ¼, ¼). They were interpolated to 4×4×4 wavevectors. The long-ranged forces of the Born charges are left out in this cell, where the filled and empty levels at that k-point, which may be a defect's, lie within 0.5 eV, and the levels there are smeared by 0.05 eV. A mode's diffusivity sums its couplings to the others by the heat flux, and we gave that sum's delta function a Gaussian's standard deviation of 1.8 meV, which is four spacings of the lower half of the modes. The modes have Bose–Einstein statistics, and the structure is frozen at every temperature. Anharmonicity, the long free paths of sound waves, any electrons' heat and a film's interfaces are left out.", "known_error": "It failed its check, and can read far too low. For 17 films of silicon nitride, silicon and carbon at room temperature, it gave a median 0.7 of the measured value, and 0.4 to 1.0 for eight in ten. It told them apart no better than one constant does. Hydrogenated silicon came out at a third of the measured value, and a bulk diamond-like carbon at under a tenth. Three carbon films read 0.8 to 1.5 at room temperature, and 0.4 to 0.9 at 100 K.", "cautions": ["Some of these results are doubtful; see the notes after them."], "at_300_k_w_per_m_k": 1.15, "along_x_y_and_z_at_300_k_w_per_m_k": [1.16, 1.2, 1.09], "by_temperature_w_per_m_k": {"100 K": 0.438, "150 K": 0.702, "200 K": 0.901, "250 K": 1.05, "300 K": 1.15, "400 K": 1.28, "500 K": 1.35, "600 K": 1.4}, "notes_on_the_results": {"cautions": ["In this cell, halving or doubling the Gaussian changes the value at 100 K by 20%."]}}, "run_times": ["r²SCAN+rVV10 relaxation, perturbation theory and Allen–Feldman sums in our DFT code (101 atoms): 340 s on 16 vCPUs (AMD EPYC)."]}